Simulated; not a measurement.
{"what": "Modifying a surface, as before an etch: added F, on TiN(111), with a full layer of O in the places of the next N", "coverage": "9 F atoms in the cell, which is 9.7 per nm², or 3/4 for each (1×1) cell of the unreconstructed face", "series": "The coverage changes, through 3, 6, 9, 12 and 18 in the cell.", "method": "Plane-wave PAW DFT in our DFT code, with a smooth cutoff centred on 570 eV, a shifted 3×3 mesh, a dipole correction, and Gaussian smearing of 0.2 eV, extrapolated to zero. Slabs and gases were relaxed in r²SCAN+rVV10. RPBE and rev-vdW-DF2 are single points on the r²SCAN+rVV10 structures and lattice, and of those only rev-vdW-DF2 has dispersion. The cell keeps the untreated lattice, so a modified layer can be strained. Energies have no zero-point, thermal or spin–orbit terms, and none is a barrier. Each slab's energy had a search for lower electronic states, spin-polarised ones included. Each gas is the lowest of a few shapes, in each functional's own lowest spin, which needn't be the measured ground state.", "starting_surface": "Ti₄₈N₃₆O₂₄, over 92.7 Å². The slab was cut from the bulk crystal, with 7 atomic layers, of which 4 are Ti. The lowest 3 are held at the bulk's places. A held layer of O covers its back. The full, ordered layer is an idealised ending.", "search": "Basin hopping with short anneals, on the learned potentials PET-MAD-XS and PET-MAD-S (1.6), which have no spin, tried 10,354 structures, with the added atoms on the surface, in its bonds and beneath it. From the lowest, 200 more were tried on another learned potential. The lowest structures at a lower coverage (repeated at other sites) and with other added elements were also tried here, first on a learned potential. The surface's own atoms could move, but none was added or lost. A structure didn't count if a molecule had come off, if two like added atoms had bonded, if one lay among the held atoms, or if it stood over 6 Å above the starting top. DFT calculated 18 of them and relaxed 5, with PET-MAD-S choosing the optimiser's steps. DFT ranked them without spin, apart from the few that had a search for lower states, and then tried 17 of the others again with spin. The lowest in this cell needn't be the real surface's form, nor one that it can reach.", "known_errors": "This surface's values haven't been checked against measurements. On elemental metals, r²SCAN+rVV10 overbound 14 measured adatoms by a mean 12% of their bonds (0.41 eV), and RPBE erred by 5%. Against nine measured enthalpies of reactions among main-group gases, the bare electronic energies were off by a mean 2% (0.16 eV) in r²SCAN+rVV10, 8% in RPBE, 5% in rev-vdW-DF2 and 2% in HSE06. Against four of tungsten's fluorides, which also lack spin–orbit coupling, r²SCAN+rVV10 overbound by a mean 7% (0.9 eV). Removal energies haven't been checked against measurements, and aren't etch rates. They can jump by several eV between coverages, with how well the hole heals. Of about 1,600 whose remaining atoms another calculation also reached, a fifth were over 10% lower with the rest in its lowest known form. RPBE's removal energies can be far below the others'. In one test each on Si, TiN and HfO₂, relaxing the slabs in RPBE at its own volume raised them by 1, 5 and 19% (up to 0.65 eV), which closed under a fifth of that difference. A second search, twice as hard and from another seed, ended over 0.05 eV a cell above or below the first in 3 of 78 plain overlayers, and in 33 of 76 rebuilt layers. Those 33 differed by a median 3% of the mean reaction energy (0.04 eV), and four by over 10%. On the same structures and one k-point, VASP differed from our DFT code by a mean 0.7% in both 173 reaction energies (0.01 eV) and 100 removal energies (0.03 eV). Lower structures can still have been missed. A rebuilt layer's shift of levels depends on the structure that its search ended in, which all the methods share. In 76 such layers a second search moved it by a mean 22% (0.24 eV) in r²SCAN+rVV10, and by up to 2 eV, with a change of sign. It moved 78 plain overlayers' shifts by a mean 4%, and seven of those by 0.05 to 0.5 eV.", "lowest_structure_in_r²SCAN+rVV10": "Back bonds broken in the cell: 15. Added atoms that lie beneath a neighbour: 0. Atoms other than H, N, O, S and halogens that lie over 1.2 Å from the starting places that they best match: 5 Ti (up to 2.1 Å; 5 lifted by over 1.5 Å, and at most 2.1).", "reaction_energies_eV (negative is downhill)": [{"reaction": "1/2 F₂(g) → F(surface)", "mean_from_the_starting_surface": {"r²SCAN+rVV10": -3.77, "RPBE": -3.37, "rev-vdW-DF2": -3.47}, "methods_on_its_sign": "they agree", "mean_from_6_to_9_in_the_cell": {"r²SCAN+rVV10": -3.7, "RPBE": -3.21, "rev-vdW-DF2": -3.37}}, {"reaction": "F(g) → F(surface)", "mean_from_the_starting_surface": {"r²SCAN+rVV10": -4.64, "RPBE": -4.35, "rev-vdW-DF2": -4.65}, "methods_on_its_sign": "they agree"}, {"reaction": "HF(g) → F(surface) + 1/2 H₂(g)", "mean_from_the_starting_surface": {"r²SCAN+rVV10": -0.96, "RPBE": -0.67, "rev-vdW-DF2": -0.76}, "methods_on_its_sign": "they agree"}], "taking_off_an_atom": {"about": "The energy to take one atom of the surface into the gas, alone or with ligands from within 5 Å. PET-MAD-S ranked up to 12 unlike atoms that have enough within that reach, mostly with only their own and the nearest others, and DFT relaxed what the easiest of those left behind. That had no further search, so each value is an upper bound on its reaction's energy in this cell. A lone atom was taken from a modified site. Bonds and moves are net changes, since a like atom can drop into the hole. Only these products were tried.", "from_this_surface": [{"leaves_as": "TiF(g)", "its_unpaired_electrons_in_r²SCAN+rVV10": 3, "energy_eV": {"r²SCAN+rVV10": 7.91, "RPBE": 6.8, "rev-vdW-DF2": 8.1}, "methods_on_the_sign": "they agree", "bonds_cut": {"Ti–O": 3, "Ti–F": 1}, "its_ligands": "It had 1 of its 1 ligand already.", "atoms_tried": 12, "largest_move_of_the_rest_Å": 0.33}, {"leaves_as": "TiF₄(g)", "its_unpaired_electrons_in_r²SCAN+rVV10": 0, "energy_eV": {"r²SCAN+rVV10": 2.52, "RPBE": -0.12, "rev-vdW-DF2": 1.73}, "methods_on_the_sign": "they disagree, though the two with dispersion agree", "bonds_cut": {"Ti–O": 3, "Ti–F": 5}, "net_bonds_gained_by_the_rest": {"Ti–F": -1}, "its_ligands": "It had 3 of its 4 ligands, but by the net change it left 1 of those behind, and took 2 from other atoms.", "atoms_tried": 10, "largest_move_of_the_rest_Å": 1.44}], "from_the_starting_surface": [{"leaves_as": "Ti(g)", "its_unpaired_electrons_in_r²SCAN+rVV10": 4, "energy_eV": {"r²SCAN+rVV10": 8.48, "RPBE": 7.78, "rev-vdW-DF2": 9.11}, "methods_on_the_sign": "they agree", "bonds_cut": {"Ti–N": 3, "Ti–O": 3}, "atoms_tried": 1, "largest_move_of_the_rest_Å": 0.24}]}, "the_modified_layer": {"about": "All in r²SCAN+rVV10, as means over each group. For the surface's own atoms, two numbers are the values before and after the modification. Bonds are judged by distance. A back bond joins two of the starting surface's atoms, other than H and terminal groups, and counts as broken once it's 25% longer or another atom has gone into it. ICOHP (more negative for a stronger covalent bond, and not a bond energy) and the bond order ICOBI come from our DFT code's own, still provisional projection, and compare only between bonds of the same elements. Bader's charges are left out where their basins are in doubt. Löwdin's depend on the projection, and show only trends.", "added_atoms": [{"atoms": "5 F, bonded to 2 Ti", "height_over_those_Å": 1.06, "Bader_charge_e": -0.69, "Löwdin_charge_e": -0.46, "F–Ti": {"length_Å": 1.985, "range_Å": [1.9, 2.06], "ICOHP_eV": -3.23, "ICOBI": 0.4}}, {"atoms": "4 F, bonded to 1 Ti", "height_over_those_Å": 1.27, "Bader_charge_e": -0.57, "Löwdin_charge_e": -0.35, "F–Ti": {"length_Å": 1.746, "ICOHP_eV": -6.52, "ICOBI": 0.99}}], "lowest_and_highest_added_atom_over_the_starting_top_Å": [2.06, 2.37], "mean_distance_to_the_nearest_like_added_atom_Å": {"F": 2.64}, "the_surface's_atoms": [{"atoms": "1 lifted Ti, bonded to 2 F of the added atoms", "rise_Å": 1.84, "Bader_charge_e": [2.09, 2.36], "change_of_Löwdin_charge_e": 0.35, "back_bonds_an_atom": {"before": 6.0, "kept": 3.0, "broken": 3.0}, "kept_back_bonds": {"to": "O", "length_Å": [1.958, 1.909], "ICOHP_eV": [-4.2, -4.85], "ICOBI": [0.598, 0.773]}}, {"atoms": "4 lifted Ti, bonded to 3 F of the added atoms", "rise_Å": 2.0, "Bader_charge_e": [2.09, 2.42], "change_of_Löwdin_charge_e": 0.38, "back_bonds_an_atom": {"before": 6.0, "kept": 3.0, "broken": 3.0}, "kept_back_bonds": {"to": "O", "length_Å": [1.957, 1.981], "ICOHP_eV": [-4.21, -4.17], "ICOBI": [0.599, 0.652]}}], "broken_back_bonds_in_the_cell": 15}, "levels_eV": {"work_function_before_and_after": {"r²SCAN+rVV10": [5.63, 6.49], "RPBE": [5.37, 6.25], "rev-vdW-DF2": [5.81, 6.64]}, "its_change": {"r²SCAN+rVV10": 0.86, "RPBE": 0.88, "rev-vdW-DF2": 0.83}}, "other_structures": {"others_that_r²SCAN+rVV10_relaxed_to_within_0.01_to_0.2_eV_a_cell": 1, "some_with_other_sites_or_bonds (which needn't be the next lowest)": [{"r²SCAN+rVV10_energy_above_this_one_eV_a_cell": 0.31, "added_atoms": "5 F bonded to 1 Ti; 4 F bonded to 2 Ti. Broken bonds of the surface's own: 15."}]}, "structure": {"about": "Relaxed in r²SCAN+rVV10, in Cartesian Å, and without its 60 deepest atoms.", "cell": [[10.347, 0.0, 0.0], [-5.174, 8.961, 0.0], [0.0, 0.0, 29.0]], "added": ["F 1.58 6.67 13.59", "F 6.87 3.36 13.55", "F 4.55 7.66 13.55", "F 1.94 3.16 13.53", "F 3.98 1.49 13.36", "F 4.39 4.27 13.34", "F -3.31 8.68 13.34", "F -0.72 7.74 13.32", "F 6.66 5.99 13.28"], "others": ["Ti 3.25 3.09 12.39", "Ti 5.78 7.51 12.32", "Ti 6.17 4.36 12.30", "Ti -1.73 8.96 12.19", "Ti 0.85 7.30 12.13", "O 5.11 6.00 11.39", "O 5.20 2.98 11.38", "O 5.19 0.03 11.38", "O 2.57 1.50 11.36", "O -2.56 7.53 11.31", "O 0.03 5.96 11.26", "O 2.59 4.42 11.25", "O 2.51 7.48 11.24", "O 5.18 8.92 11.23", "O 7.71 4.47 11.22", "O 7.74 1.49 11.16", "O -0.01 2.96 11.13", "Ti 8.57 2.98 10.34", "Ti 5.90 1.57 10.28", "Ti 3.34 8.88 10.25", "Ti 0.94 1.41 10.23", "Ti 0.89 4.45 10.22", "Ti 3.57 5.88 10.19", "Ti -1.85 6.16 10.18", "N -0.88 4.49 9.06", "N 9.47 1.47 9.04", "N 4.22 7.44 9.02", "N 6.92 2.91 8.99", "N 1.77 5.87 8.99", "N 1.65 2.96 8.99", "N 6.92 0.05 8.99", "N 4.44 1.51 8.93", "N 4.28 4.58 8.91", "N -0.93 7.38 8.91", "N -3.33 6.02 8.91", "N 1.67 0.13 8.89", "Ti -0.01 8.88 7.93", "Ti 2.71 1.54 7.93", "Ti 5.19 3.10 7.92", "Ti 5.27 6.03 7.91", "Ti -2.64 7.60 7.88", "Ti 5.13 8.92 7.85", "Ti 7.76 4.47 7.84", "Ti 0.02 5.96 7.83", "Ti 2.50 7.41 7.83", "Ti 2.60 4.42 7.81", "Ti -0.03 2.96 7.76", "Ti 7.76 1.48 7.75"]}, "run_times": ["r²SCAN+rVV10 relaxation of the starting surface in our DFT code, with other functionals' single points (108 atoms): 2,402 s on 16 vCPUs (AMD EPYC).", "r²SCAN+rVV10 relaxations of a gas in our DFT code, with other functionals' single points, 7 runs (1 to 5 atoms): 29 to 1,892 s each on 8 vCPUs (AMD EPYC).", "relaxations with the treatment undone, on the learned potential PET-MAD-S (1.6): 28 s on 32 vCPUs (Intel Xeon).", "r²SCAN+rVV10 relaxations of the surfaces that products leave behind, in our DFT code, with other functionals' single points, 2 runs (107 to 112 atoms): 1,556 to 3,708 s each on 32 vCPUs (AMD EPYC 9755, Intel Xeon).", "basin hopping on the learned potentials PET-MAD-XS and PET-MAD-S (1.6), 2 runs (117 atoms): 1,806 to 2,533 s each on 16 vCPUs (AMD EPYC).", "random changes to structures, with no calculation: 8 s on 4 vCPUs (AMD EPYC).", "relaxations with a learned potential, and not DFT, 4 runs (117 atoms): 1 to 34 s each on one shared H100.", "r²SCAN+rVV10 relaxations of a coverage's candidates in our DFT code, with other functionals' single points, 2 runs (117 atoms): 4,337 to 5,223 s each on 32 vCPUs (Intel Xeon).", "a look for atoms to remove, on the learned potential PET-MAD-S (1.6): 61 s on 32 vCPUs (AMD EPYC 9755)."]}